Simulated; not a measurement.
{"formula": "Cs2MnH6", "space_group": "P6_3mc", "property": "refractive index and optical absorption", "method": {"name": "r²SCAN by independent particles, moved to HSE06's gap, without excitons, local fields, phonons or spin–orbit coupling", "program": "dft", "known_error": "We have no test on magnets, and in our tests on 54 other crystals with direct gaps over 1.2 eV, it missed the refractive index measured below the gap by 3% on average."}, "notes": ["In a magnet one shift for all transitions is crude, and those within an ion's own shell, which colour many such crystals, are missing.", "The onsets share the error of HSE06's gap. In our tests on 44 magnetic insulators of 3d metals, HSE06 missed the measured gap, mostly an edge of absorption, by 0.7 eV on average, and was usually too wide.", "The remaining notes are on the crystal's structure and ground state.", "r²SCAN can choose the wrong magnetic order, or give one to a crystal that really has none."], "caution": "The crystal's structure or ground state is in some doubt; see the notes after the results.", "structure": {"cell": {"a": 6.232, "c": 10.071}, "sites": [["Cs", "2a", 0, 0, 0], ["Cs", "2b", "1/3", "2/3", 0.2275], ["Mn", "2b", "1/3", "2/3", 0.8402], ["H", "6c", 0.2022, 0.7978, 0.7541], ["H", "6c", 0.4534, 0.5466, 0.9395]], "relaxed_in": "r²SCAN", "starting_structure": "a calculated one from the Alexandria database"}, "values": {"refractive_index_at_long_wavelengths": 1.75, "electronic_permittivity": 3.07, "refractive_index_at_589_nm": 1.81, "refractive_index_at_589_nm_by_polarisation": {"across c": 1.81, "along c": 1.79}, "birefringence_at_long_wavelengths": 0.021, "birefringence_at_589_nm": 0.025, "abbe_number": 19, "onset_of_direct_absorption_at_1_per_μm_eV": 4.41, "onset_above_band_gap_eV": 0.05, "onset_of_direct_absorption_at_10_per_μm_eV": 4.44, "direct_absorption_at_589_nm_per_μm": 0, "efficiency_of_an_ideal_solar_cell_0.5_μm_thick_by_direct_absorption_percent": 0.0}, "ground_state": {"method": "r²SCAN", "program": "dft", "energy_above_hull_meV_per_atom": 12, "magnetic_order": "ferromagnetic", "kind_of_order_is_decided_in_this_method": false}, "notes_on_the_results": {"notes": ["Every transition is moved up by 0.73 eV, which makes the least direct gap 4.41 eV, as in HSE06. The band gap in HSE06 is 4.37 eV, and without phonons nothing is absorbed between the two.", "The transition across r²SCAN's least direct gap, at M, is weak: its Kane energy 2|p|²/m is 0.44 eV, as a mean over polarisations (0.66 across c and 0.00 along c). That is summed over the 2 transitions within about 0.03 eV of the lowest. The first transition at that point whose mean Kane energy is 1 eV or more lies 0.15 eV higher. But absorption is strong just above that gap, so the transition across the least direct gap doesn't describe the edge.", "Up to 11 eV, the mean ε₂, smoothed by 0.1 eV, has peaks of 4.5 at 5.3 eV, 3.6 at 6.2 eV, 2.3 at 7.6 eV and 2.2 at 9.1 eV.", "The remaining notes are on the crystal's structure and ground state.", "The crystal lies 12 meV per atom above another structure of this formula, one built by analogy with a form of Cs₂MnF₆, in space group Fm-3m.", "The magnetic order is undecided, since the lowest states are too close to rank with confidence.", "Without a U, the gap in r²SCAN of a compound with moments on an open d shell can be several times too narrow."]}, "run_times": {"this_property": ["HSE06 single point with band energies (18 atoms, 18 k-points, bands at 3 k-points, spin-polarised): 47 s on 16 vCPUs (Intel Xeon).", "r²SCAN single point with independent-particle optics (18 atoms, 144 k-points, 119 bands, k·p interpolation between the k-points, spin-polarised): 2.9 min on 4 vCPUs (Intel Xeon).", "r²SCAN single point with independent-particle optics (18 atoms, 144 k-points, 1 k-point for the optics, 46 empty bands, spin-polarised): 30 s on 16 vCPUs (Intel Xeon).", "Together these used 32 vCPU-minutes."]}}